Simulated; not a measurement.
{"film": "amorphous InGaZnO₄", "defect": "one added Cl", "series": "Added Cl atoms in amorphous InGaZnO₄, from site to site", "method": "Plane-wave PAW DFT in our DFT code, at the one k-point (¼, ¼, ¼) and at the film's own fixed lattice. r²SCAN found the structures, with the middle of a smooth cutoff at 330 eV in the searches and then at 540 eV. HSE06, DD-PBE0 and HISS are single points at those structures, at 510 eV. DD-PBE0 has 1/ε∞ = 0.276 of exact exchange, by the film's calculated ε∞, and HISS is a double range-separated hybrid. An even number of electrons was relaxed without spin, and then tested for a lower magnetic state in r²SCAN, but not in the hybrids. \"HSE06, relaxed\" is no single point, but has each structure converged again in HSE06. At each charge DFT relaxed starting structures about the site. Where a first round of those gave a form of the wanted sort, with an even number of electrons, a learned potential proposed more. The lowest form of that sort was taken, which needn't be the lowest in the cell. Where hops were searched, it then settled, step by step, into any lower minimum that it reaches with its charge kept, either over less than 0.2 eV or, if that minimum is no hop away, by a way no higher than its lowest hop. The film wasn't annealed about it. Only the ion Cl⁻ was searched, between the film's atoms or in the place of an O that it pushes out. The first starts lay within about 3.5 Å of the chosen O, and were followed wherever they relaxed to. A formation energy has the Fermi level at the same method's conduction edge, counts Cl from ½Cl₂ at rest, and has Kumagai and Oba's correction for a charge's images. The edges are from a 2×2×2 mesh through Γ. Electrons that spread over more than a quarter of the atoms are the band's, and give no value. Atoms' charges and spins, lengths and harmonic wavenumbers are r²SCAN's, the last with all but the defect's own atoms held. A free energy adds the ideal gases, those atoms' modes and an O₂'s spin states, less the chosen O's three modes for each O of the film that those atoms include or replace, and no other change in the film's vibrations or edges. To see whether the glass itself had relaxed, each of r²SCAN's forms was undone and relaxed, which can miss a gain. A form one hop away wasn't, and may include one. It's the end of a hop that was recorded, and others may end lower. In, Ga and Zn count as bonded to O, F or N within 2.65, 2.35 and 2.5 Å, and to Cl within 0.35 more. Two anions are bonded within 2.1 Å, or 2.3 with Cl. A metal's count of O leaves out an added O₂. Its bond to O is broken or made if it passes that length by 0.15 Å on both sides. Coordinates are in Å from the middle of the defect's anions, or from the O that has most of a lone hole, as are a form's distances to the chosen site and to other forms. The film's change leaves out any atom that is added or taken out, with its bonds.", "film's_making": "The film is modelled by 8 cubic, periodic and stoichiometric cells of 168 atoms, with no surface and no hydrogen of their own. A learned potential cooled each from a melt, at 10 K/ps from 1,900 to 700 K, at no pressure. r²SCAN relaxed the cells to zero pressure, though a cube keeps a shear stress of about 1 GPa, and aged them: it put a vacancy (neutral, and +2) or a proton at each O, or a hydride beside each metal atom, relaxed, undid that and relaxed again, and kept any form that was over 0.04 eV lower with no O–O or metal–metal bond. A wider search can still find lower ones. A sputtered or ALD film isn't made so, and its structure may differ.", "known_errors": "At 30 sites of ten such defects in three compositions, r²SCAN's search was repeated with up to twice the starts and other random shakes. Of their 55 forms, 51 kept their energy within 0.05 eV. The other four differed by 0.3 to 0.5 eV (20 to 35% of r²SCAN's mean gap), two each way, so a search can miss a lower form. In cells four times as large, relaxed again in r²SCAN at the lower cutoff and with no new search, 55 formation energies moved by 0.13 eV, and 39 levels by 0.12 (root mean squares; both about 9% of that gap). Those of charged added O, of two holes and of two trapped electrons moved by up to 0.5. At the same structures, 16 r²SCAN levels differed in VASP by 0.04 eV, and 47 formation energies by 0.08 (root mean squares; 3 and 6% of that gap).", "lab_check": "No energy or level of this defect in an amorphous film was compared with a measurement, so those and their trends with composition are unchecked. In crystals, the enthalpies of making ZnCl₂, GaCl₃ and InCl₃ from their metals' oxides and Cl₂, with O₂ given off, were compared with measured ones, at 298 K and with r²SCAN's harmonic modes. HSE06's were 0.06 eV off for each Cl (a root mean square; 25% of these small enthalpies), within our bar of 0.2 eV, r²SCAN's 28%, DD-PBE0's 24% and HISS's 9%. HSE06's changes between metals were off by 12% of the measured changes, within our bar of 50%. None has dispersion, which would lower these open crystals, so errors may cancel there. HSE06's gap of amorphous InGaZnO₄ is 21% under measured ones, and DD-PBE0's and HISS's are 8 to 9% over.", "cell": {"atoms": "In24 Ga24 Zn24 O96", "side_Å": 12.75, "film's_density_g/cm³": 5.84}, "site": "cell 6, site 119, an O that was chosen at random, apart from its cell's others", "cell's_gap_eV": {"r²SCAN": 1.39, "HSE06": 2.47, "DD-PBE0": 3.43, "HISS": 3.43, "HSE06, relaxed": 2.52}, "calculated_static_permittivity_in_the_correction": 13.1, "charges": [{"charge": "−1", "starting_structures": "45", "it_is": "a chloride ion", "its_anions": [{"atom": "Cl", "its_metals_(and_how_many_O_each_has)": "Zn at 2.35 Å (4 O), Ga at 2.58 Å (5 O), In at 2.93 Å (6 O), In at 2.98 Å (5 O)", "Bader_charge_e": -0.69}], "from_the_chosen_site_Å": 4.62, "film's_change": {"furthest_move": "O by 0.53 Å", "move_over_0.5_Å": "1 O"}, "atoms_within_3.5_Å_xyz": "Cl 0.00 0.00 0.00; Zn -1.02 1.50 -1.49; Ga -0.25 -1.70 -1.92; O 2.75 0.23 0.36; O -0.52 0.08 -2.82; O 0.15 -2.87 -0.36; O -2.51 -0.56 1.37; In 1.83 0.85 2.11; In -1.64 -2.38 0.72; O -0.22 1.25 2.70; Ga -1.36 -0.14 2.74; O -2.04 -1.97 -1.27; O 0.66 2.55 -1.86; O -1.31 3.01 0.04; O 1.73 2.78 0.70; Zn 2.78 1.85 -0.69; O -0.74 -1.89 2.76", "its_own_atoms'_wavenumbers_cm⁻¹": [248, 216, 190], "formation_energy_eV": {"r²SCAN": -0.39, "HSE06": -0.28, "DD-PBE0": -0.75, "HISS": -0.94, "HSE06, relaxed": -0.32}, "of_which_the_images'_correction_in_r²SCAN_eV": 0.13, "to_add_for_a_free_energy_eV": {"against": "1 bar of Cl₂", "100 °C": 0.35}}], "note_on_the_runs": "A run of rough relaxations has up to four, with the time of all and the steps of the longest.", "run_times": ["rough r²SCAN relaxations of a search, in our DFT code, 14 runs (168 to 169 atoms): 53 to 2,337 s each on 4 vCPUs (AMD EPYC, Intel Xeon).", "relaxations with a learned potential, and not DFT (169 atoms): 9 s on one shared H100.", "r²SCAN relaxation and single point, in our DFT code (169 atoms): 385 s on 8 vCPUs (Intel Xeon).", "single points in HSE06, DD-PBE0, HISS, with the search for lower states, in our DFT code (169 atoms): 41 s on one H100.", "HSE06 relaxation and single point, in our DFT code (169 atoms): 28 s on one H100.", "r²SCAN force constants by finite differences, in our DFT code, 2 runs (168 to 169 atoms): 179 to 231 s each on 8 vCPUs (AMD EPYC).", "the molecule Cl₂ in each method, with its modes, in our DFT code (2 atoms): 143 s on 8 vCPUs (AMD EPYC).", "r²SCAN relaxation and single point, in our DFT code (168 atoms): 17 s on one H100.", "single points in HSE06, DD-PBE0, HISS, with the search for lower states, in our DFT code (168 atoms): 39 s on one H200.", "HSE06 relaxation and single point, in our DFT code (168 atoms): 20 s on one H200.", "single points in r²SCAN, HSE06, DD-PBE0, HISS, with the search for lower states, in our DFT code (168 atoms): 146 s on one H100.", "single points in HSE06, with the search for lower states, in our DFT code (168 atoms): 40 s on one H100."]}